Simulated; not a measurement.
{"formula": "Mg2GeO4", "space_group": "Fd-3m", "property": "point defect", "of": {"defect": "interstitial Ge"}, "method": {"name": "DD-RSH-CAM supercell at one k-point, with the atoms held where r²SCAN left them after a search in PBEsol, and corrected for its size", "program": "VASP 6.6.1, with our DFT code for the band gap and the permittivities, and pydefect 0.10.1 for the correction", "known_error": "This sort of defect wasn't checked systematically, but donors' levels deeper than 0.1 eV were 0.4 eV from measured ones on average, and anion vacancies' 0.2 eV."}, "notes": ["Only its likeliest places were calculated, so a lower one may have been missed. Only the nearest neighbours are listed, so longer bonds may be left out.", "In our tests on nine oxides of Zn, Cd or main-group metals, DD-RSH-CAM's gap was always wider than the measured one, by 0.7 eV on average. So this gap may be too wide, and levels may lie nearer one edge or both than is given.", "The remaining notes are on the crystal's structure and ground state.", "The measured crystal that matches it was made under high pressure, and may be only metastable at normal pressure.", "The gap in r²SCAN is typically 20 to 30% too narrow, by our tests."], "caution": "Some of these results are doubtful; see the notes after them.", "values": {"host_band_gap_eV": 7.21, "stable_charges": [4, 2, 0], "further_charges_may_be_stable": true, "transition_levels": [{"charges": "+4/+2", "above_valence_band_eV": 3.32, "below_conduction_band_eV": 3.89}, {"charges": "+2/0", "above_valence_band_eV": 5.13, "below_conduction_band_eV": 2.08}]}, "structure": {"origin_choice": 2, "cell": {"a": 8.248}, "sites": [["Mg", "16c", 0, 0, 0], ["Ge", "8b", 0.375, 0.375, 0.375], ["O", "32e", 0.2502, 0.2502, 0.2502]], "relaxed_in": "r²SCAN", "starting_structure": "a measured one from the Crystallography Open Database"}, "ground_state": {"method": "r²SCAN", "program": "our DFT code", "energy_above_hull_meV_per_atom": 0, "magnetic_order": "none"}, "notes_on_the_results": {"notes": ["Charges from +4 to 0 were calculated, in a supercell of 84 atoms whose images lie 10.1 Å apart. There, at one mean-value k-point, away from Γ, VASP relaxed 19 defect structures with PBEsol, and then, with r²SCAN, the best at each charge that the defect held. A relaxation stops, often at its first step in the second functional, once it is predicted to gain under 4 meV more in the first or 8 meV in the second, and that gain is counted. One that runs out of steps may have up to 50 meV left. The size correction (after Kumagai and Oba) uses a static permittivity of 8.0.", "VASP then ran DD-RSH-CAM on five of the defect's structures and on the perfect cell, with the atoms held. Those are the states that were stable in r²SCAN or might become so, and the hybrid hasn't tested any other charge. The valence-band top is the perfect cell's highest level, moved by r²SCAN's step from its k-point to the true top, and the gap of 7.2 eV is DD-RSH-CAM's by our DFT code. DD-RSH-CAM's share of exact exchange falls from 100% at short range to 32% at long range, which is the inverse of the crystal's electronic permittivity, and is half way between at 0.3 Å.", "As the Fermi level rises through the gap, the defect's charge goes from +4 to +2, then 0. (+4/+2) lies 3.32 eV above the valence-band top and 3.89 eV below the conduction-band bottom. It takes more than one electron at once (negative U), and there the charge +3 lies 0.44 eV higher. (+2/0) lies 5.13 eV above the valence-band top and 2.08 eV below the conduction-band bottom. It takes more than one electron at once, but there the charge +1 lies 0.06 eV higher, so near that a negative U isn't shown. No negative state was found to be stable in the gap.", "Counting from the valence-band top, the study from r²SCAN's energies, in HSE06's gap of 5.2 eV, has (+4/+2) at 1.94 eV; (+2/+1) at 3.66 eV; (+1/0) at 3.71 eV. That puts (+4/+2) 3.28 eV, (+2/+1) 1.56 eV and (+1/0) 1.51 eV below HSE06's conduction-band bottom.", "At a charge of +2, it has 4 O at 1.77 to 2.08 Å, and one Ge atom has moved 1.1 Å away from it. At a charge of 0, it has 4 O at 1.79 to 2.03 Å, and one Ge atom has moved 1.0 Å away from it. At a charge of +4, it has 5 O at 1.72 to 1.95 Å, and one Ge atom has moved 1.4 Å away from it.", "At a charge of +1, DD-RSH-CAM leaves a force of 1.0 eV/Å, net of any in the perfect cell, on an atom of a localised state that misses being stable by 0.06 eV, so that state might gain up to some tenths of an eV by relaxing.", "No run was made at a negative charge, since the search stops where PBEsol shows no level of the defect's own for more electrons, so such a state isn't ruled out.", "The remaining notes are on the crystal's structure and ground state.", "Learned potentials relaxed some other structures of this formula and put them higher, and DFT didn't calculate them, so one may still be lower."]}, "run_times": {"this_property": ["Our DFT code, r²SCAN DFPT permittivity and Born charges with their ground state (14 atoms, 4×4×4 k-mesh, 4×4×4 k-mesh for the field's response in a reduced basis): 2.4 min on 4 vCPUs (Intel Xeon).", "Our DFT code, RPA@r²SCAN dielectric matrix at one q-point with its ground state (14 atoms, 4 k-points, 1,259 empty bands, 150 eV screening cutoff): 11 s on 16 vCPUs (AMD EPYC).", "Our DFT code, DD-RSH-CAM single point (14 atoms, 4×4×4 k-mesh): 13 s on 16 vCPUs (AMD EPYC).", "Our DFT code, r²SCAN single point (14 atoms, 4×4×4 k-mesh): 2 s on 4 vCPUs (AMD EPYC).", "Our DFT code, HSE06 single point (14 atoms, 4×4×4 k-mesh): 8 s on 16 vCPUs (AMD EPYC).", "Our DFT code, r²SCAN single point with band energies (14 atoms, 5×5×5 k-mesh, bands at 4 k-points): 2 s on 4 vCPUs (AMD EPYC).", "Our DFT code, r²SCAN DFPT Γ-point phonons, permittivity and Born charges with their ground state (14 atoms, 4×4×4 k-mesh, 4×4×4 k-mesh for the field's response in a reduced basis): 1.7 min on 16 vCPUs (Intel Xeon).", "pydefect, finite-size charge corrections, 22 runs: 1 to 3 s each on 4 vCPUs, summing to 44 s.", "Its runs, timed or not, include those on the perfect crystal, and the semilocal search for the defect's structures."]}}